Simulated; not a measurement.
{"formula": "Y5Al3", "space_group": "P6_3/mcm", "property": "plasma frequency and Fermi velocity", "method": {"name": "r²SCAN", "program": "The DFT code and BoltzTraP2 26.3.1", "known_error": "In our tests on 28 metals, its plasma frequencies missed the measured ones by 13% in the median and were mostly too high, most of all in the magnets Fe and FeSn, at 1.7 and 2.6 times the measured."}, "notes": ["BoltzTraP2 interpolated the bands from 128 irreducible k-points. The sums over the Fermi surface are at 300 K, without spin–orbit coupling. The plasma frequency is Drude's, unscreened. All electrons are taken to have one mean free path λ, which isn't calculated. Correlations that make electrons heavier are left out.", "These are the figures of the magnetic order that is given, and can change much with that order."], "caution": "The crystal's structure or ground state is in some doubt; see the notes after the results.", "values": {"plasma_frequency_eV": 1.48, "rms_fermi_velocity_1e5_m_per_s": 1.34, "resistivity_times_mean_free_path_1e-16_ohm_m2": 34.1, "lowest_plasma_frequency_eV": 1.36, "highest_plasma_frequency_eV": 1.68, "resistivity_times_mean_free_path_along_best_axis_1e-16_ohm_m2": 26.2, "resistivity_times_mean_free_path_along_worst_axis_1e-16_ohm_m2": 40.3, "spin_polarisation_of_current_percent": -8}, "structure": {"cell": {"a": 8.867, "c": 6.505}, "sites": [["Y", "4d", "1/3", "2/3", 0], ["Y", "6g", 0.2458, 0, 0.25], ["Al", "6g", 0.6009, 0, 0.25]], "relaxed_in": "r²SCAN", "starting_structure": "a calculated one from the Materials Project"}, "ground_state": {"method": "r²SCAN", "program": "dft", "energy_above_hull_meV_per_atom": 44, "magnetic_order": "ferromagnetic", "kind_of_order_is_decided_in_this_method": false}, "notes_on_the_results": {"notes": ["The plasma frequency is 1.36 eV in the ab plane and 1.68 along c, with a root mean square of 1.48.", "The resistivity times λ is 40.3 × 10⁻¹⁶ Ω m² in the ab plane and 26.2 along c, with a harmonic mean of 34.1.", "The mean plasma frequency is 1.00 eV for the majority spin and 1.08 eV for the minority spin, which add in squares. In these sums the two spins have 0.43 and 0.86 states per eV and atom, with root-mean-square velocities of 1.58 and 1.21 × 10⁵ m/s. With one relaxation time, the current's spin polarisation is 8%, in favour of the minority spin.", "The remaining notes are on the crystal's structure and ground state.", "Another structure of this formula, one built by analogy in space group I4/mcm, lies 36 meV per atom below the crystal.", "The magnetic order is undecided, since the lowest states are too close to rank with confidence. DFT often gives a metal weak moments that the real one lacks, so this one's may not be real."]}, "run_times": {"this_property": ["r²SCAN single point with band energies, 5 runs (16 atoms, 288 k-points, spin-polarised): from 52 s (bands at 320 k-points) to 1.9 min (bands at 128 k-points) on 16 vCPUs (Intel Xeon), summing to 6.2 min.", "BoltzTraP2, band interpolation and Boltzmann transport, 3 runs (16 atoms): from 4 s (27 bands, 24 irreducible k-points) to 5 s (29 bands, 128 irreducible k-points) on 4 vCPUs (AMD EPYC), summing to 13 s.", "Together these used 1.7 vCPU-hours."]}}